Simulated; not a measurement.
{"formula": "K2TcO4", "space_group": "C2/m", "property": "electric field gradients and quadrupole couplings", "method": {"name": "r²SCAN", "program": "dft", "known_error": "In our tests on 74 crystals, none a known magnet or with a U, 83 quadrupole couplings lay typically 10% from the measured ones, but small ones can be far off, and in four salts with nearly degenerate d orbitals Fe's Mössbauer splittings were mostly 1.6 to 3 times too large."}, "notes": ["The gradients are for atoms at rest. Vzz is the tensor's principal value of largest size. A coupling is the size of eQVzz/h, for the isotope's tabulated quadrupole moment Q (Stone, IAEA, INDC(NDS)-0833, 2021). A site's number counts its element's sites in the structure's order.", "The gradients are those of the magnetic state, whose order, uneven filling of the orbitals or slight distortion can give a site a gradient or an asymmetry that the structure's symmetry forbids. Where it makes a site's atoms differ, the largest is given. An NQR line leaves out the hyperfine field of that order, which would split it.", "The remaining notes are on the crystal's structure and ground state.", "r²SCAN can choose the wrong magnetic order, or give one to a crystal that really has none."], "caution": "Some of these results are doubtful; see the notes after them.", "structure": {"cell": {"a": 12.445, "b": 6.06, "c": 7.441, "beta": 116.22}, "sites": [["K", "4i", 0.0129, 0, 0.2357], ["K", "4i", 0.3445, 0, 0.2478], ["Tc", "4i", 0.3225, 0, 0.7713], ["O", "4i", 0.1647, 0, 0.6319], ["O", "4i", 0.4149, 0, 0.6468], ["O", "8j", 0.1444, 0.2538, 0.0869]], "relaxed_in": "r²SCAN", "starting_structure": "a guess, made by putting other elements into another crystal's structure, and relaxing or resizing it with learned potentials"}, "values": {"sites": {"K1": {"Vzz_1e21_V_per_m2": 1.46, "asymmetry": 0.54, "Vzz_axis": "along b", "isotope": "39K", "quadrupole_coupling_size_MHz": 2.13, "highest_NQR_line_MHz": 1.11}, "K2": {"Vzz_1e21_V_per_m2": 1.82, "asymmetry": 0.88, "Vzz_axis": "along b", "isotope": "39K", "quadrupole_coupling_size_MHz": 2.66, "highest_NQR_line_MHz": 1.49}, "Tc": {"Vzz_1e21_V_per_m2": -8.26, "asymmetry": 0.3, "isotope": "99Tc", "quadrupole_coupling_size_MHz": 25.8, "highest_NQR_line_MHz": 4.26}, "O1": {"Vzz_1e21_V_per_m2": -5.32, "asymmetry": 0.79, "isotope": "17O", "quadrupole_coupling_size_MHz": 3.29, "highest_NQR_line_MHz": 0.902}, "O2": {"Vzz_1e21_V_per_m2": -5.54, "asymmetry": 0.72, "isotope": "17O", "quadrupole_coupling_size_MHz": 3.43, "highest_NQR_line_MHz": 0.951}, "O3": {"Vzz_1e21_V_per_m2": 5.21, "asymmetry": 0.93, "isotope": "17O", "quadrupole_coupling_size_MHz": 3.22, "highest_NQR_line_MHz": 0.863}}}, "ground_state": {"method": "r²SCAN", "program": "dft", "energy_above_hull_meV_per_atom": 0, "magnetic_order": "antiferromagnetic"}, "notes_on_the_results": {"notes": ["Where the asymmetry is near 1, Vzz's sign and axis say little.", "The remaining notes are on the crystal's structure and ground state.", "Without a U, the gap in r²SCAN of a compound with moments on an open d shell can be several times too narrow."]}, "run_times": {"this_property": ["r²SCAN single point with electric field gradients (28 atoms, 108 k-points, spin-polarised): 73 s on 16 vCPUs (AMD EPYC)."]}}